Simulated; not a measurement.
{"material": "amorphous SiO₂/largely crystalline HfO₂ with an oxide layer of 50% Cs and 50% Gd", "family": "dipole layers between amorphous silica and largely crystalline hafnia", "design": {"dopant": "Gd", "codopant": "Cs", "share": 50}, "added_cations_1e14_per_cm2": {"Cs": 3.63, "Gd": 3.63}, "method": "Learned potentials made this structure. NEP89 quenched the two films, and PET-MAD relaxed them, and then, with every mass set to 25 u, melted the middle of the stack at 5000 K, held it at 3200 K for 4.5 ps, cooled it to 1400 K in 9 ps and then to 100 K, and relaxed it. r²SCAN in VASP at 420 eV (PAW, Γ point, dipole correction) then relaxed it for up to 12 steps, towards 0.12 eV/Å. Atoms tagged 0 stayed where the potentials put them, and those tagged 2 moved as one body. A threshold shift is the vacuum step of a blank, which is the same stack with a layer of HfO₂, less this stack's. The learned potential is poor for open 4f shells, so it melted Y in place of Gd, and only the DFT relaxation tells the two apart. There Gd is trivalent, with its 4f electrons held in the core, so their levels are left out of the gap. Our DFT code has no PAW file of Eu, Gd or Yb with 4f in the core, so VASP calculated these cells. The undoped ones are our DFT code's.", "check_against_measurements": "This method missed its check: for six elements, differences between mean shifts were 0.32 V off, where 0.25 was allowed and predicting no change gives 0.44. That supports a large change's direction, and not its size. The other quantities are unchecked. No measured shift was compared for Cs. Measured with Gd alone, in other stacks: about −0.35 V from a cap of unknown dose, though +0.11 V without the gate's silicon overlayer (Caraveo-Frescas et al., Applied Physics Letters, 2012).", "limits": "There is no silicon channel, gate metal or fixed charge, and the layer was put at the interface by hand. The potentials have no explicit long-range electrostatics. PET-MAD's energies favour large dipoles more than r²SCAN's do, so it probably exaggerates differences between layers. The slab's free faces can set its gap. The melt's height is fixed by an assumed volume for each oxide, which the added thickness mostly repeats.", "note": "This is one small glass. Its step scatters from glass to glass by 0.6 to 1.2 V, depending on the layer, so only the mean of many is a prediction. A state's shares are of its weight inside VASP's PAW spheres, and another division would give other shares.", "zero_of_the_shifts": "The blank only adds HfO₂ to HfO₂, which should shift nothing, yet its vacuum step lies 0.26 ± 0.05 V from that of the stack with no layer, for an unknown cause. So the zero of these shifts is unsure by about that much, and those from the blank were mostly more negative than the measured ones.", "threshold_shift_of_all_cells_V": {"mean": -1.103, "standard_error": 0.09, "cells": 126, "mean_from_the_stack_with_no_layer": -0.842}, "r2SCAN": {"vacuum_step_hafnia_less_silica_eV": 0.844, "slab_gap_eV": 3.169, "highest_filled_state_shares": {"O": 0.84, "Si": 0.0, "Hf": 0.05, "Gd": 0.11, "Cs": 0.0}, "lowest_empty_state_shares": {"O": 0.57, "Si": 0.31, "Hf": 0.01, "Gd": 0.06, "Cs": 0.04}, "threshold_shift_V": -2.134, "largest_force_left_eV_per_angstrom": 0.537, "dopants": {"Cs": {"effective_coordination_number": 5.58, "oxygen_bond_angstrom": 3.157, "share_of_its_oxygens_on_Si": 0.48, "share_of_its_oxygens_on_Hf": 0.43}, "Gd": {"effective_coordination_number": 5.19, "oxygen_bond_angstrom": 2.273, "share_of_its_oxygens_on_Si": 0.07, "share_of_its_oxygens_on_Hf": 0.71}}, "Si_O_Si_bridges": 47, "oxygens_on_one_Si": 2, "O_O_bonds": 0}, "structure_from_the_learned_potentials": {"cell_angstrom": [10.5, 10.5, 30.0], "elements": "O O O Si O Si Si Si Si O O O Si O O Si O O Si O Si O O Si O Si O Si O Si O O O O O Si O O Si O Si O O O O O O Si O O O O O O O Si O Si Si Si Si O Si O O O O O Si O O O O Hf O Hf Hf O O O O O O O O O Hf Hf O O O Hf O Hf O O O O Hf O Hf O O O Hf O Hf Hf O O O O Hf Hf Hf O Hf Hf O Hf O O O Hf Hf Hf O O O Hf O Hf O O O O O O O O Hf O O O O O Gd O Cs O Cs Cs Cs O O Gd Gd O Gd O", "tags": "1010011110010111110000110000100011111101010100100001000111101011010101002212212212222111212111222221221121112122122111121111221212211121211112221111111111111111", "positions_angstrom": [[2.932, 5.254, 10.154], [8.64, 5.703, 7.606], [2.202, 9.805, 9.28], [5.654, 4.928, 6.796], [6.681, 10.021, 8.906], [5.959, 0.982, 9.219], [0.636, 4.319, 12.006], [2.68, 6.287, 11.372], [1.604, 4.808, 9.286], [6.353, 4.644, 8.243], [8.553, 8.902, 7.488], [1.194, 2.836, 12.345], [1.719, 0.686, 8.587], [6.716, 2.148, 10.075], [8.478, 6.599, 12.086], [9.25, 0.216, 11.26], [4.702, 0.646, 10.2], [0.289, 0.362, 11.781], [2.967, 1.622, 6.018], [2.766, 3.223, 5.707], [8.082, 9.222, 8.985], [2.188, 3.916, 8.076], [8.027, 7.92, 9.92], [1.442, 1.492, 11.458], [8.873, 7.211, 5.459], [7.969, 4.474, 8.453], [9.904, 9.843, 5.447], [2.728, 4.519, 6.661], [9.797, 4.539, 12.818], [0.227, 0.651, 5.988], [0.451, 7.987, 6.829], [4.494, 1.259, 5.525], [7.37, 3.955, 12.277], [9.127, 10.284, 9.711], [8.334, 4.157, 9.993], [2.843, 8.342, 9.423], [1.428, 1.684, 9.846], [6.328, 8.03, 11.892], [8.563, 2.838, 6.065], [2.841, 1.002, 12.034], [8.208, 5.837, 6.036], [8.678, 1.73, 11.567], [2.876, 1.287, 7.612], [5.382, 1.346, 12.812], [8.455, 3.114, 7.679], [5.592, 3.574, 5.931], [1.7, 5.52, 12.429], [9.53, 8.482, 6.275], [0.432, 0.506, 7.604], [6.58, 5.996, 5.988], [1.726, 0.815, 5.326], [2.012, 7.621, 10.677], [4.114, 5.325, 6.922], [0.811, 6.047, 8.615], [7.326, 1.817, 5.65], [7.893, 7.977, 11.537], [4.238, 9.474, 12.244], [4.427, 0.59, 11.843], [4.781, 8.152, 11.528], [1.43, 6.865, 7.363], [7.737, 2.987, 10.997], [1.761, 5.754, 6.212], [8.296, 5.193, 12.952], [0.544, 4.282, 10.384], [8.563, 4.352, 5.38], [4.005, 6.825, 12.143], [5.712, 1.647, 7.764], [4.391, 8.229, 9.94], [5.797, 2.002, 6.193], [8.596, 9.406, 12.069], [2.737, 7.598, 7.993], [9.898, 2.016, 5.684], [8.226, 2.996, 22.861], [9.7, 9.994, 24.245], [3.116, 4.873, 17.106], [9.702, 2.995, 24.245], [1.862, 8.244, 23.142], [4.328, 8.292, 20.778], [0.496, 4.743, 24.613], [2.976, 6.494, 22.858], [8.255, 8.268, 17.138], [5.696, 6.496, 22.664], [8.554, 1.246, 24.674], [3.303, 4.745, 24.672], [8.224, 6.498, 22.861], [2.382, 8.456, 17.248], [5.437, 3.019, 20.543], [2.843, 8.326, 19.239], [0.495, 8.245, 24.616], [6.781, 6.463, 18.985], [5.695, 9.995, 22.664], [5.444, 9.971, 20.545], [4.348, 4.755, 20.634], [0.177, 6.435, 20.454], [0.449, 2.994, 22.657], [5.744, 1.244, 24.62], [2.978, 2.995, 22.857], [8.555, 8.247, 24.674], [4.449, 2.994, 24.248], [4.324, 1.243, 20.877], [7.113, 1.246, 23.149], [3.302, 1.246, 24.671], [6.802, 10.057, 19.024], [4.011, 2.879, 18.973], [7.114, 4.746, 23.147], [9.314, 6.447, 18.84], [5.438, 6.531, 20.522], [0.146, 9.974, 20.571], [0.446, 9.994, 22.658], [6.829, 4.734, 20.992], [0.447, 6.495, 22.659], [8.556, 4.747, 24.673], [8.081, 8.213, 19.132], [7.111, 8.246, 23.151], [1.865, 4.743, 23.142], [1.612, 1.306, 21.018], [2.957, 4.718, 19.088], [2.891, 1.252, 19.447], [9.557, 4.701, 20.649], [4.446, 9.994, 24.248], [1.586, 8.253, 20.914], [6.833, 2.885, 19.102], [1.596, 4.692, 20.925], [8.059, 4.706, 19.188], [1.864, 1.245, 23.141], [9.7, 6.495, 24.245], [9.578, 8.215, 20.622], [5.744, 4.744, 24.618], [1.448, 2.945, 18.846], [4.447, 6.493, 24.248], [5.699, 2.994, 22.663], [8.057, 1.198, 19.502], [1.482, 6.395, 18.901], [6.844, 8.245, 20.959], [3.302, 8.245, 24.67], [3.986, 10.074, 18.996], [0.495, 1.246, 24.613], [6.833, 1.21, 21.074], [0.288, 4.94, 16.058], [9.552, 1.202, 20.91], [0.227, 2.993, 20.546], [2.974, 9.995, 22.858], [8.224, 9.996, 22.861], [5.743, 8.245, 24.623], [9.319, 10.073, 18.918], [0.122, 7.78, 15.806], [10.349, 3.099, 17.081], [9.337, 2.78, 19.001], [1.51, 8.934, 13.605], [10.385, 1.059, 16.261], [3.619, 3.213, 14.685], [5.381, 7.51, 16.508], [7.618, 1.024, 14.714], [4.007, 6.624, 18.988], [8.391, 4.401, 17.232], [0.114, 9.596, 17.113], [1.705, 6.45, 16.679], [7.854, 5.59, 14.408], [8.991, 6.288, 16.234], [1.419, 10.165, 19.004]]}, "structure_after_r2SCAN": {"cell_angstrom": [10.5, 10.5, 30.0], "elements": "O O O Si O Si Si Si Si O O O Si O O Si O O Si O Si O O Si O Si O Si O Si O O O O O Si O O Si O Si O O O O O O Si O O O O O O O Si O Si Si Si Si O Si O O O O O Si O O O O Hf O Hf Hf O O O O O O O O O Hf Hf O O O Hf O Hf O O O O Hf O Hf O O O Hf O Hf Hf O O O O Hf Hf Hf O Hf Hf O Hf O O O Hf Hf Hf O O O Hf O Hf O O O O O O O O Hf O O O O O Gd O Cs O Cs Cs Cs O O Gd Gd O Gd O", "tags": "1010011110010111110000110000100011111101010100100001000111101011010101002212212212222111212111222221221121112122122111121111221212211121211112221111111111111111", "positions_angstrom": [[2.937, 5.266, 10.146], [8.64, 5.703, 7.606], [2.188, 9.789, 9.249], [5.654, 4.928, 6.796], [6.681, 10.021, 8.906], [5.941, 0.968, 9.218], [0.648, 4.259, 12.003], [2.659, 6.271, 11.389], [1.609, 4.806, 9.294], [6.353, 4.644, 8.243], [8.553, 8.902, 7.488], [1.191, 2.775, 12.336], [1.719, 0.686, 8.587], [6.719, 2.131, 10.035], [8.471, 6.584, 12.159], [9.223, 0.189, 11.272], [4.685, 0.631, 10.19], [0.263, 0.313, 11.778], [2.967, 1.622, 6.018], [2.766, 3.223, 5.707], [8.082, 9.222, 8.985], [2.188, 3.916, 8.076], [8.064, 7.896, 9.901], [1.427, 1.428, 11.468], [8.873, 7.211, 5.459], [7.969, 4.474, 8.453], [9.904, 9.843, 5.447], [2.728, 4.519, 6.661], [9.759, 4.462, 12.727], [0.227, 0.651, 5.988], [0.451, 7.987, 6.829], [4.494, 1.259, 5.525], [7.318, 3.929, 12.206], [9.118, 10.285, 9.706], [8.349, 4.14, 9.976], [2.827, 8.331, 9.436], [1.416, 1.658, 9.852], [6.323, 7.929, 11.819], [8.563, 2.838, 6.065], [2.809, 0.874, 12.006], [8.208, 5.837, 6.036], [8.659, 1.707, 11.553], [2.876, 1.287, 7.612], [5.351, 1.365, 12.781], [8.455, 3.114, 7.679], [5.592, 3.574, 5.931], [1.673, 5.489, 12.415], [9.53, 8.482, 6.275], [0.432, 0.506, 7.604], [6.58, 5.996, 5.988], [1.726, 0.815, 5.326], [1.992, 7.605, 10.675], [4.114, 5.325, 6.922], [0.811, 6.047, 8.615], [7.326, 1.817, 5.65], [7.896, 7.931, 11.523], [4.316, 9.459, 12.276], [4.412, 0.565, 11.836], [4.773, 8.121, 11.539], [1.43, 6.865, 7.363], [7.732, 2.958, 10.964], [1.761, 5.754, 6.212], [8.27, 5.12, 12.915], [0.564, 4.238, 10.372], [8.563, 4.352, 5.38], [3.974, 6.819, 12.161], [5.712, 1.647, 7.764], [4.371, 8.227, 9.954], [5.797, 2.002, 6.193], [8.553, 9.376, 12.04], [2.737, 7.598, 7.993], [9.898, 2.016, 5.684], [8.449, 2.064, 22.641], [9.922, 9.063, 24.026], [3.286, 3.823, 16.952], [9.924, 2.063, 24.026], [2.085, 7.313, 22.923], [4.573, 7.351, 20.542], [0.718, 3.811, 24.394], [3.198, 5.563, 22.638], [8.653, 7.487, 17.054], [5.919, 5.565, 22.444], [8.777, 0.314, 24.454], [3.526, 3.813, 24.452], [8.447, 5.566, 22.642], [2.682, 7.561, 17.059], [5.677, 2.078, 20.335], [3.093, 7.373, 19.049], [0.718, 7.314, 24.397], [7.05, 5.568, 18.776], [5.918, 9.063, 22.445], [5.681, 9.041, 20.35], [4.602, 3.822, 20.417], [0.44, 5.51, 20.25], [0.672, 2.062, 22.438], [5.966, 0.313, 24.401], [3.2, 2.063, 22.638], [8.778, 7.315, 24.455], [4.672, 2.062, 24.028], [4.554, 0.304, 20.694], [7.335, 0.314, 22.93], [3.525, 0.314, 24.451], [7.062, 9.116, 18.863], [4.242, 1.927, 18.79], [7.337, 3.814, 22.928], [9.556, 5.514, 18.66], [5.687, 5.594, 20.297], [0.401, 9.069, 20.394], [0.669, 9.062, 22.439], [7.069, 3.798, 20.754], [0.67, 5.564, 22.439], [8.778, 3.816, 24.454], [8.349, 7.301, 19.024], [7.333, 7.315, 22.931], [2.087, 3.812, 22.923], [1.826, 0.365, 20.818], [3.188, 3.801, 18.932], [3.143, 0.304, 19.291], [9.804, 3.774, 20.433], [4.669, 9.063, 24.029], [1.825, 7.304, 20.707], [7.067, 1.943, 18.879], [1.831, 3.781, 20.702], [8.301, 3.775, 19.001], [2.086, 0.314, 22.922], [9.923, 5.564, 24.026], [9.841, 7.293, 20.428], [5.967, 3.813, 24.398], [1.693, 2.009, 18.684], [4.67, 5.562, 24.028], [5.921, 2.062, 22.444], [8.313, 0.283, 19.344], [1.737, 5.49, 18.67], [7.078, 7.316, 20.762], [3.525, 7.313, 24.45], [4.247, 9.151, 18.794], [0.717, 0.314, 24.394], [7.048, 0.294, 20.862], [0.511, 4.074, 15.845], [9.782, 0.305, 20.744], [0.451, 2.066, 20.359], [3.197, 9.064, 22.639], [8.446, 9.064, 22.642], [5.965, 7.313, 24.404], [9.573, 9.204, 18.798], [0.416, 6.9, 15.597], [10.666, 2.208, 16.9], [9.572, 1.86, 18.81], [1.36, 8.757, 13.63], [10.877, 0.167, 16.034], [3.491, 1.56, 15.414], [5.735, 7.303, 16.379], [7.41, 2.058, 14.796], [4.261, 5.676, 18.759], [8.614, 3.468, 17.029], [0.349, 8.679, 16.972], [2.06, 5.54, 16.375], [7.847, 5.27, 14.428], [9.249, 5.493, 16.184], [1.688, 9.213, 18.844]]}, "run_times": ["melt and quench of 2 cells with the learned potential PET-MAD, 64 runs (160 atoms): 2,176 to 5,678 s each on 4 vCPUs (AMD EPYC, Intel Xeon).", "r²SCAN relaxation in VASP, 126 runs (160 atoms): 1,190 to 7,216 s each on 16 vCPUs (AMD EPYC, Intel Xeon).", "HSE06 single point in VASP, 4 runs (160 atoms): 1,273 to 1,780 s each on 16 vCPUs (AMD EPYC, Intel Xeon)."]}